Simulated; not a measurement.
{"formula": "Hf3Zr3FeSn2", "space_group": "P-62m", "property": "magnetic moments under pressure", "method": {"name": "r²SCAN, from cells of slightly less and more volume with the shape and atoms relaxed, at 0 K", "program": "dft", "known_error": "In our tests of r²SCAN on three strongly magnetic metals, the net moment's fall with pressure was within 12% of the measured one in two of them, but three times too small in YFe₂, and in 29 crystals whose d ln m/d ln V was 1 or more, another meta-GGA found no magnetic order in half, and typically differed by a factor of two in the rest."}, "notes": ["The values leave out spin–orbit coupling.", "The remaining notes are on the crystal's structure and ground state.", "r²SCAN puts the magnetic metals Cr, Fe and Co too low in energy beside many of their compounds, so one that has been made can seem unstable, most of all where that element is among its competing phases.", "r²SCAN can give a metal moments that are too large, or that the real one lacks, and can choose the wrong order."], "caution": "Some of these results are doubtful; see the notes after them.", "values": {"log_moment_slope_with_log_volume": 3.49, "hydrostatic_bulk_modulus_GPa": 113}, "structure": {"cell": {"a": 7.891, "c": 3.537}, "sites": [["Hf", "3f", 0.2393, 0, 0], ["Zr", "3g", 0.6069, 0, 0.5], ["Fe", "1b", 0, 0, 0.5], ["Sn", "2c", "1/3", "2/3", 0]], "relaxed_in": "r²SCAN", "starting_structure": "a calculated one from the Open Quantum Materials Database"}, "ground_state": {"method": "r²SCAN", "program": "dft", "energy_above_hull_meV_per_atom": 25, "magnetic_order": "antiferromagnetic"}, "notes_on_the_results": {"notes": ["With 2% less and more volume (steps of 0.02 in ln V), and the shape and atoms relaxed, in the same magnetic order, the pressure changes by +2.39 and −2.13 GPa, which is a bulk modulus of 113 GPa. Each 1% of volume changes a by 0.19% and c by 0.61%.", "The integral of the spin density's size, which is 0.28 μB per atom, changes by −6.66% when squeezed and by +7.29% when stretched, so d ln m/d ln V is 3.49.", "Its elastic constants didn't settle whether the structure is mechanically stable, and these results are for it with its symmetry kept.", "The remaining notes are on the crystal's structure and ground state.", "In its magnetic order, a distortion strains the crystal by up to 0.5% and shifts atoms by up to 0.09 Å, which is averaged out in the structure that is given."]}, "run_times": {"this_property": ["r²SCAN relaxation in a fixed cell, 8 runs (18 atoms, 240 k-points, spin-polarised): from 1.8 min (5 steps) to 6.0 min (4 steps) on 16 vCPUs, summing to 26 min."]}}